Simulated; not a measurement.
{"formula": "BaMg5Sn2", "space_group": "Immm", "property": "orbital make-up of the electronic states", "method": {"name": "r²SCAN, with Löwdin's projections of the states", "program": "our DFT code", "known_error": "In our tests on 61 crystals, our DFT code and VASP agreed within 0.05 eV on a centre and 1 point on a share nine times in ten, but another choice of orbitals often changes a share by 10 to 60% of itself, and typically moves a centre by 0.1 eV, or by 0.3 for an early metal's d and 0.7 for a metal's p."}, "notes": ["Our DFT code projects the states on free atoms' orbitals, made orthogonal by Löwdin's method, and our own script averages over energy, so counts and shares are approximate.", "A shell's centre is the mean energy of the middle 80% of its filled states, over all its element's atoms, and its marks are the means around their 10% and 90% points. Its count includes its share of the bonds, so a formally empty shell has one too.", "Energies are from the Fermi level, and states are counted down to −17 eV. A shell may have gaps between its marks, so its centre is a mean and needn't be a level. Weight in a distant band can pull a mark far out, and the centre too.", "Densities of states are of both spins, and are converged to about 5%, except beside narrow peaks and in dips. Those at the Fermi level are averaged over about 0.1 eV, so beside a steep edge they take in its tail.", "The empty d shell of Ba is projected on for the shares, and not for the counts.", "The d shell of Ba is wide enough to take in part of the neighbours' states, so its weight at the Fermi level can be too high.", "These states are calculated without spin–orbit coupling, which would split Ba 5p and Sn 5p."], "caution": "Some of these results are doubtful; see the notes after them.", "values": {"filled_shells": {"Ba 5p": {"electrons_per_atom": 6.0, "centre_eV": -14.32, "lower_mark_eV": -14.4, "upper_mark_eV": -14.2}, "Sn 5s": {"electrons_per_atom": 1.8, "centre_eV": -7.67, "lower_mark_eV": -8.6, "upper_mark_eV": -3.7}, "Sn 5p": {"electrons_per_atom": 4.4, "centre_eV": -2.44, "lower_mark_eV": -4.4, "upper_mark_eV": -0.9}}, "states_at_the_fermi_level_per_eV_per_atom": 0.23, "mean_states_per_eV_per_atom_in_ranges_from_the_fermi_level": {"−1.5 to 0 eV": 0.37, "−0.3 to 0 eV": 0.2, "0 to 0.3 eV": 0.16, "0 to 1.5 eV": 0.43}, "shares_at_the_fermi_level_percent": {"Sn 5p": 26, "Ba 5d": 23, "Sn 5s": 3, "the rest": 49}, "states_at_the_fermi_level_per_eV_per_atom_of_its_element": {"Ba 5d": 0.42, "Sn 5s": 0.026, "Sn 5p": 0.24}}, "structure": {"cell": {"a": 4.615, "b": 8.453, "c": 11.25}, "sites": [["Ba", "2a", 0, 0, 0], ["Mg", "2d", 0.5, 0, 0.5], ["Mg", "8l", 0, 0.1808, 0.3565], ["Sn", "4j", 0.5, 0, 0.2448]], "relaxed_in": "r²SCAN", "starting_structure": "a calculated one from the Alexandria database"}, "ground_state": {"method": "r²SCAN", "program": "our DFT code", "energy_above_hull_meV_per_atom": 23, "magnetic_order": "none"}, "notes_on_the_results": {"notes": ["Within 1.5 eV of the Fermi level the density of states, per eV and atom and averaged over about 0.1 eV, is highest (0.69) at the upper end of that range. Within 1.5 eV of the Fermi level it is lowest (0.14) at +0.20 eV.", "The rest of the states lies in shells that aren't named, such as most elements' outer s, or in no orbital, as between the atoms. At the Fermi level it is so large that the named shells are a poor description. Most metals' empty p shells aren't projected on, so their neighbours' counts and shares take in part of that weight."]}, "run_times": {"this_property": ["Our DFT code, r²SCAN single point with density of states, 2 runs (8 atoms, 9×9×9 k-mesh, 16×16×16 k-mesh for the density of states): 34 to 42 s each on 16 vCPUs (AMD EPYC).", "Of these, the runs added for the analysis of the shells (methods run: r²SCAN) used 11 vCPU-minutes.", "Of these, the runs added for the analysis of the Fermi level (methods run: r²SCAN) used 9.1 vCPU-minutes.", "A calculation may also rest on runs that weren't added for it."]}}